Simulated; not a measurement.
{"formula": "Pt5Cu3", "space_group": "Cmmm", "property": "Bader charges", "method": {"name": "r²SCAN, with Bader's analysis of the density", "program": "our DFT code", "known_error": "In our tests on over 100 crystals, our DFT code's and VASP's mean charges of an element differed by 0.01 e in the median, and by about 0.3 e at most, in perchlorates, where our DFT code's match a calculation with all the electrons."}, "notes": ["Sites are numbered by element in the order of the structure's list, and are given only where an element's atoms differ by 0.05 e or more.", "A Bader charge is not an oxidation state: in a salt it's usually smaller, and in an alloy it also counts how the atoms share the space.", "Our own script averages the atoms' charges, and gives any maximum of the density on a bond between two like atoms of a non-metal or metalloid to those atoms.", "Electrons between the atoms, as in an electride, count as an atom's unless the density has a maximum there.", "The values leave out spin–orbit coupling."], "caution": "The crystal's structure or ground state is in some doubt; see the notes after the results.", "values": {"mean_charges_e": {"Pt": -0.26, "Cu": 0.44}, "charges_of_unlike_sites_e": {"Pt1": -0.16, "Pt2": -0.29, "Pt3": -0.29, "Cu1": 0.4, "Cu2": 0.46}, "mean_basin_volumes_Å3": {"Pt": 16.3, "Cu": 10.1}}, "structure": {"cell": {"a": 7.462, "b": 7.803, "c": 3.844}, "sites": [["Pt", "2a", 0, 0, 0], ["Pt", "4e", 0.25, 0.25, 0], ["Pt", "4h", 0.2597, 0, 0.5], ["Cu", "2b", 0.5, 0, 0], ["Cu", "4j", 0, 0.2486, 0.5]], "relaxed_in": "r²SCAN", "starting_structure": "a calculated one from the Alexandria database"}, "ground_state": {"method": "r²SCAN", "program": "our DFT code", "energy_above_hull_meV_per_atom": 27, "magnetic_order": "none"}, "notes_on_the_results": {"notes": ["The remaining notes are on the crystal's structure and ground state.", "Another structure of this formula, one from Alexandria in space group R-3m, lies 25 meV per atom below the crystal."]}, "run_times": {"this_property": ["Our DFT code, r²SCAN single point with Bader charges (8 atoms, 800 k-points): 50 s on 4 vCPUs (Intel Xeon)."]}}